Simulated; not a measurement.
{"formula": "Cr2VO5", "space_group": "I4_1/amd", "property": "magnetic ordering temperature, exchange couplings and magnons", "method": {"name": "r²SCAN+U (U = 1 eV on Cr and 1 eV on V) fit to collinear orders' energies, with a classical Monte Carlo", "program": "The DFT code and UppASD 6.0.2", "known_error": "On oxides and fluorides with a U it was mostly too low, and came within a quarter of the measured ordering temperature for 7 of 9 in our first test but only 1 of 11 in a second, where it gave 0.1 to 2 times the measured one, and it was far too high for a ferromagnetic iodide."}, "notes": ["These values belong to the calculated collinear order, which may well not be the real one, and another order would have others.", "The couplings are from the energies of collinear orders, with the relaxed crystal held. 24 runs were made, in cells of up to 32 atoms. The k-meshes have 48 to 147 points.", "The Curie–Weiss temperature is much rougher than an ordering temperature, and can have the wrong sign where couplings compete.", "A coupling's neighbours are the number of such pairs that an atom of its first site has, on average.", "With a U the couplings and magnons may still be too strong. Classical spins order too low, which can hide that in the temperature.", "The remaining notes are on the crystal's structure and ground state.", "In our tests on oxides, the gap in r²SCAN with a U missed measured ones by 0.5 eV on average, and was about as often too wide as too narrow.", "r²SCAN+U can choose the wrong magnetic order, or give one to a crystal that really has none."], "caution": "Some of these results are doubtful; see the notes after them.", "structure": {"origin_choice": 2, "cell": {"a": 5.506, "c": 12.516}, "sites": [["Cr", "8c", 0, 0, 1], ["V", "4b", 0, 0.25, 0.375], ["O", "4a", 0, 0.75, 0.125], ["O", "16h", 0, 0.0191, 0.7013]], "relaxed_in": "r²SCAN+U (U = 1 eV on Cr and 1 eV on V)", "starting_structure": "a calculated one from the Alexandria database"}, "values": {"curie_temperature_K": null, "mean_field_temperature_K": null, "curie_weiss_temperature_K": 33, "model_keeps_the_order": null, "magnon_bandwidth_meV": null, "mean_spins_with_what_they_induce_μB": {"Cr": 3.0, "V": 1.0}, "chief_couplings": [{"pair": "Cr–Cr", "distance_Å": 2.75, "neighbours": 2, "J_meV": -18.0}, {"pair": "Cr–Cr", "distance_Å": 3.69, "neighbours": 4, "J_meV": 3.6}, {"pair": "Cr–Cr", "distance_Å": 5.51, "neighbours": 2, "J_meV": -1.1}, {"pair": "Cr–Cr", "distance_Å": 6.16, "neighbours": 4, "J_meV": -1.0}, {"pair": "Cr–Cr", "distance_Å": 6.63, "neighbours": 4, "J_meV": -0.47}, {"pair": "Cr–V", "distance_Å": 3.45, "neighbours": 4, "J_meV": 14.7}, {"pair": "V–V", "distance_Å": 6.91, "neighbours": 8, "J_meV": -0.47}]}, "ground_state": {"method": "r²SCAN+U", "program": "dft", "energy_above_hull_meV_per_atom": 84, "magnetic_order": "ferromagnetic"}, "notes_on_the_results": {"notes": ["They are fitted to E = −Σ J e·e over pairs of unit vectors, so a positive J favours parallel spins. There are 16 couplings, out to 7.4 Å, which take in those of longer bonds. Of the couplings, 9 are too small to tell from none, and taken as none. The fit has no separate term for 3 bonds within that reach, the shortest at 7.37 Å, so their couplings are either missing or taken in by others. The fit misses the energies by 0.25 meV per spin, where those energies span 78 meV per spin.", "All of one atom's couplings add up to: Cr +28.7, V +114 meV.", "Cooled in UppASD, the model ends in a spiral or canted state, 0.41 meV per spin below this order. That gain is 1.4% of the cooled state's energy. In that state the Cr–Cr pairs at 2.75 Å that are parallel in this order have a mean cosine of +0.50, and the Cr–V pairs at 3.45 Å that are parallel in this order have a mean cosine of +0.86. The gain is under twice what the fit misses its own energies by, so it doesn't show which state is really lower.", "In a classical Monte Carlo (UppASD) the cooled state orders at 152 K, against 260 K in mean field. Since that state isn't the collinear order that was calculated, neither of its temperatures is given as a value.", "With the same couplings, quantum spins that all had one S would have mean-field and Curie–Weiss temperatures (S + 1)/S times as large as these classical ones. But the model's moments differ in size, and if the real spins do too, no such factor holds.", "The remaining notes are on the crystal's structure and ground state.", "The gap depends on the magnetic order: on the k-points of the final runs in r²SCAN+U, an order with opposed spins at +12.9 meV per Cr or V atom has a gap about 0.4 eV wider than the given order's."]}, "run_times": {"this_property": ["r²SCAN+U single point, 4 runs (16 atoms, 147 k-points, spin-polarised): 17 to 45 s each on 4 vCPUs (AMD EPYC), summing to 1.8 min.", "r²SCAN+U single point, 20 runs (spin-polarised): from 13 s (16 atoms, 147 k-points) to 57 s (32 atoms, 64 k-points) on 16 vCPUs, summing to 8.7 min.", "UppASD, classical Heisenberg Monte Carlo temperature scan with the model's ground state (6 spins and 56 couplings per cell, supercells of some thousands of spins): 33 s on 16 vCPUs (AMD EPYC).", "Together these used 2.6 vCPU-hours."]}}